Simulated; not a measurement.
{"formula": "RbCuMnBr6", "space_group": "C2", "property": "magnetic ground state among collinear orders", "method": {"name": "r²SCAN+U+rVV10 (U = 1.7 eV on Mn)", "program": "dft", "known_error": "On oxides and halides with a U in our tests, it told rightly whether a magnet has a net moment or is an antiferromagnet in 158 of 184, missed measured ordered moments by 0.3 μB on average, and gave an order to 10 of 11 that really have none. Its competing phases and elements may have used any of our builds. Put on one zero, their energies agreed within 0.13 meV per atom in nine of ten, but about one magnetic run in fifty ended in another state."}, "notes": ["The moments are spins alone, and a site's is that within a sphere whose radius is about 0.4 of its atom's shortest bond.", "A label such as Br2 counts that element's sites, in the structure's order.", "r²SCAN binds monovalent Cu in halides too weakly against divalent Cu and the metal, by 0.3 to 0.5 eV for each Cu atom in our tests against measurement. So it makes the real CuCl, CuBr and CuI unstable, and halides with less Cu too stable."], "caution": "Some of these results are doubtful; see the notes after them.", "structure": {"cell": {"a": 7.252, "b": 10.765, "c": 7.51, "beta": 97.16}, "sites": [["Rb", "2a", 0, 0, 0], ["Cu", "2b", 0, 0.6988, 0.5], ["Mn", "2b", 0, 0.3532, 0.5], ["Br", "4c", 0.1193, 0.5316, 0.7011], ["Br", "4c", 0.1702, 0.209, 0.716], ["Br", "4c", 0.1853, 0.8459, 0.6811]], "relaxed_in": "r²SCAN+U+rVV10 (U = 1.7 eV on Mn)", "starting_structure": "a calculated one from the Alexandria database"}, "values": {"magnetic_order": "antiferromagnetic", "kind_of_order_is_decided_in_this_method": false, "net_moment_μB_per_formula_unit": 0.0, "site_moments_μB": {"Cu": [0.46, -0.46], "Mn": [4.07, -4.07], "Br2": [0.05, -0.05]}, "list_of_orders": [{"order": "the ground state's order (spins opposed in none of the Cu–Mn pairs at 3.72 Å, all at 3.98 Å and all of the Cu–Cu pairs at 7.54 Å)", "energy_meV_per_magnetic_atom": -0.3}, {"order": "spins opposed in none of the Cu–Mn pairs at 3.72 Å, all at 3.98 Å and none of the Cu–Cu pairs at 7.54 Å", "energy_meV_per_magnetic_atom": -0.1}, {"order": "spins opposed in none of the Cu–Mn pairs at 3.72 Å, none at 3.98 Å and all of the Cu–Cu pairs at 7.54 Å", "energy_meV_per_magnetic_atom": -0.1}, {"order": "parallel spins", "energy_meV_per_magnetic_atom": 0}, {"order": "spins opposed in all of the Cu–Mn pairs at 3.72 Å, half at 3.98 Å and none of the Cu–Cu pairs at 7.54 Å", "energy_meV_per_magnetic_atom": 28}, {"order": "Cu opposed to Mn (spins opposed in all of the Cu–Mn pairs at 3.72 Å, all at 3.98 Å and none of the Cu–Cu pairs at 7.54 Å)", "energy_meV_per_magnetic_atom": 30}]}, "ground_state": {"method": "r²SCAN+U+rVV10", "program": "dft", "energy_above_hull_meV_per_atom": 83}, "notes_on_the_results": {"notes": ["A second start reached a lower form with another magnetic state, so the kind of order isn't decided.", "By their coarse meshes of k-points, the list's energies can be several meV off.", "The crystal's relaxation began in space group P1 with 9 atoms in the primitive cell, and ended within 0.03 Å of the higher symmetry of space group C2.", "Started from a learned potential's guess instead, DFT relaxes the crystal into another form, with space group P1 and 28.97 Å³ per atom, which is 6 meV per atom lower, and which the energy above the hull doesn't count. That form is ferrimagnetic, with moments of up to 3.99 μB within atomic spheres.", "The magnetic order is undecided, since the lowest states are too close to rank with confidence. One of them has a net moment of 5.0 μB per formula unit, and the values are for another. Spins are parallel out to 3.72 Å, and opposed in all of the Cu–Mn pairs at 3.98 Å and in all at 4.00 Å.", "This is the lowest state found from 20 collinear starts. The list's distances and energies, per Cu or Mn atom, are from rougher runs with fewer k-points, on the structure relaxed from parallel spins. With the two compared states relaxed and with the full k-points, this state lies 0.5 meV per Cu or Mn atom below parallel spins. The list leaves out further states, from 0.0 up.", "The electrons with a U may settle in several states, and this is the lowest that a search found in this cell.", "The crystal has moments on Cu, which has no U, and in our tests on such compounds the gap in r²SCAN+U+rVV10 was typically a third of HSE06's."]}}